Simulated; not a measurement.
{"property": "XPS core-level shifts at a defect", "host": "diamond", "formula": "C", "space_group": "Fd-3m", "defect": "O on a site of C next to Sn on a site of C", "symbol": "O_C–Sn_C(0)", "charge": 0, "series": ["Core-level shifts of O in diamond", "Core-level shifts of Sn in diamond", "Core-level shifts of the host's atoms around a guest on a site of C next to Sn on a site of C in diamond"], "method": "Every value is calculated by DFT, and not measured, in the plane-wave PAW program VASP 6.6.1. The cell has 216 sites, on a lattice from r²SCAN in our DFT code, with one mean-value k-point, a cutoff of 410 eV and the PAW files C, O and Sn_d. The start is the lowest state of this charge in an earlier search of many sites, shapes and spins, in r²SCAN and HSE06. Its relaxation is in the meta-GGA r²SCAN, as a closed shell. That state's bonds, charges and core levels are used to choose at most three atoms, within 5.5 Å of the defect. On that structure, r²SCAN, the screened hybrid HSE06 and the GGA PBEsol give each one's binding energy as the difference of two total energies (ΔSCF), without and with a whole core hole. Its electron leaves the cell, the valence electrons relax, and the atoms and the other core electrons are held. The hole has no spin, and there is no spin–orbit coupling. Such an energy holds a constant of the PAW file, so only its shift is given, from a reference in the same supercell. Our own code aligns each cell with the perfect one by its far atoms' core levels, and takes out the potential of a charged defect's images, as Kumagai and Oba's point charges (Phys. Rev. B 89, 195205) in the crystal's calculated static permittivity. The warm-ups start from neutral atoms' density, which in a charged cell draws a harmless warning from VASP's mixer (BRMIX).", "definitions": "A positive shift is to a higher binding energy. It's that between two peaks of one sample, with one Fermi level, in the limit of few defects. A defect that moves the Fermi level also moves all the peaks together, which isn't counted. A charged defect's own potential is counted, with no screening by free carriers or by a nearby defect of the other sign. The initial-state part is from the Kohn–Sham core level in the ground state, and the screening part is the rest, which is negative where the electrons screen the hole better than at the reference. The final state is the one that an SCF with a closed shell reached, and there are no satellites, widths or intensities. Few atoms lie beside a dilute defect, so a shift doesn't show that its peak could be seen. A small v is a vacancy.", "lab_check": "This method missed its lab check, whose mark was a mean miss of 25%. On 36 shifts of a host's atom with one or two known bonds changed, r²SCAN's mean miss was 0.63 eV, or 56% of the measured shifts' mean size (59% in HSE06 and 52% in PBEsol). Of the 34 that were measured at 0.3 eV or more, it gave 33 the right sign and 1 almost no shift, but it gave the smaller shift of Si–H in silicon the wrong sign. All are lines of O, C, Si, Ge or As, so no metal's line was checked, and none was measured at a lone defect in a bulk crystal. They are of the same bond at a surface, at an interface or in a film, where its strain, screening and charge differ. Our shift was too large in 13 of the 14 where our defect was charged (mostly O–H), and too small in 15 of the 22 where it was neutral. On 6 shifts between two forms of a guest, mostly in heavily doped or implanted samples, r²SCAN's mean miss was 2.55 eV (89%), with every sign right. Most of that miss is from two shifts in SiO₂ between forms of opposite charge, which it made about 2.5 times too large.", "known_error": "In our tests in r²SCAN, a cell about twice as large moved 35 shifts at 16 charged defects by a mean 0.02 eV (1.5% of their mean size) and at most 0.08, and 12 shifts at 6 neutral ones by a mean 0.04 eV (6%) and at most 0.15, at a deep defect in silicon. A cutoff of 600 eV with harder PAW files for the light elements moved 20 shifts by a mean 0.01 eV (0.7%). Like atoms' core levels in the perfect cells differ by up to 0.04 eV, and mostly by under 0.01, so a shift of under 0.1 eV means little. Searching 61 defects again, with three times the random moves, found a lower state at 7 of their 183 stable charges (4%).", "notes": ["With one k-point, atoms that should be alike beside a deep defect in silicon can differ in their places and shifts, and the most shifted of them is the one given. This host has shown the same error."], "lines": [{"line": "O 1s", "atom": "O1", "which": "the defect's own O", "neighbours_in_r²SCAN": "2 C at 1.40 Å and 1 Sn at 1.88 Å", "against": "the line of O_i(0) in the same crystal", "shift_eV": {"r²SCAN": 0.93, "HSE06": 0.99, "PBEsol": 0.87}, "agreement_between_methods": "The three methods agree on the sign. They span 0.12 eV, or 13% of their mean size.", "parts_in_r²SCAN_eV": {"initial_state": 1.61, "screening": -0.68}, "alignment_and_images_included_in_r²SCAN_eV": 0.13, "reference_sites_in_r²SCAN": [{"neighbours": "2 C at 1.27 Å"}]}, {"line": "Sn 3d", "atom": "Sn2", "which": "the defect's own Sn", "neighbours_in_r²SCAN": "1 O at 1.88 Å and 6 C at 1.90 to 2.49 Å", "against": "the line of Sn_C(0) in the same crystal", "shift_eV": {"r²SCAN": 0.16, "HSE06": 0.2, "PBEsol": 0.14}, "agreement_between_methods": "The three methods agree on the sign. They span 0.06 eV, or 36% of their mean size.", "parts_in_r²SCAN_eV": {"initial_state": 0.06, "screening": 0.1}, "alignment_and_images_included_in_r²SCAN_eV": -0.01, "reference_sites_in_r²SCAN": [{"neighbours": "4 C at 1.88 Å"}]}, {"line": "C 1s", "atom": "C10", "which": "the C whose bonds the defect changes most, or one of several such, which is on or near a site of its own, 2.2 Å from the nearest part of the defect", "neighbours_in_r²SCAN": "3 C at 1.49 to 1.56 Å and 1 Sn at 2.24 Å", "against": "the line of C in the perfect crystal", "shift_eV": {"r²SCAN": -2.41, "HSE06": -2.46, "PBEsol": -2.26}, "agreement_between_methods": "The three methods agree on the sign. They span 0.20 eV, or 8% of their mean size.", "parts_in_r²SCAN_eV": {"initial_state": -2.05, "screening": -0.36}, "alignment_and_images_included_in_r²SCAN_eV": 0.19, "reference_sites_in_r²SCAN": [{"neighbours": "4 C at 1.54 Å"}]}], "structure_in_r²SCAN": {"shape": "One O lies 0.70 Å from a 4-fold site of C, with 2 C at 1.40 Å and 1 Sn at 1.88 Å. One Sn lies 0.34 Å from a 4-fold site of C, with 1 O at 1.88 Å and 6 C at 1.90 to 2.49 Å. Those two atoms are 1.88 Å apart.", "largest_force_eV_per_Å": 0.02, "triplet_above_the_closed_shell_at_this_structure_and_k_point_eV": 2.91, "nearest_and_most_shifted_atoms": {"columns": "atom, x, y and z (Å from the defect's middle), and initial-state shift (eV; C 1s, O 1s and Sn 3d) from its own site in the perfect crystal, or for one of the defect's own atoms from its reference", "rows": ["O1 0.350 -0.800 0.350 +1.61", "Sn2 -0.350 0.800 -0.350 +0.06", "C3 1.238 -1.227 -0.648 +1.94", "C4 -0.648 -1.228 1.238 +1.95", "C5 0.502 1.872 -1.662 -1.47", "C6 -1.662 1.872 0.502 -1.45", "C7 -1.562 -0.247 -1.563 -1.42", "C8 0.282 -1.973 2.136 +0.14", "C9 2.136 -1.973 0.282 +0.14", "C10 1.230 1.006 1.228 -2.05", "C11 -1.542 -1.980 0.299 +0.15", "C12 0.299 -1.980 -1.542 +0.15", "C13 1.199 -2.824 1.198 +0.23", "C14 -0.607 -2.833 -0.608 +0.21", "C15 -0.631 2.672 1.273 -0.10", "C16 1.274 2.672 -0.631 -0.10", "C17 2.064 -0.100 -1.462 +0.65", "C18 -1.462 -0.101 2.064 +0.65"]}, "references": {"O_i(0)": "One O lies 0.88 Å from a 4-fold site of C, with 2 C at 1.27 Å. Of the host's other atoms, these have drawn apart: C–C from 1.54 to 2.38 Å.", "Sn_C(0)": "One Sn lies on a 4-fold site of C, with 4 C at 1.88 Å."}, "primitive_cell_Å": ["0.0000 1.7799 -1.7799", "-1.7799 -1.7799 0.0000", "0.0000 1.7799 1.7799"], "supercell_matrix": [[-3, 0, 3], [-3, 0, -3], [-3, -6, -3]], "nearest_image_Å": 10.7}, "run_times": ["r²SCAN relaxation in VASP, with core levels and a triplet's single point, 3 runs (216 to 217 atoms): 354 to 593 s each on 16 vCPUs (AMD EPYC, Intel Xeon).", "r²SCAN relaxation of the perfect cell in VASP, with core levels and Bader charges (216 atoms): 156 s on 16 vCPUs (AMD EPYC).", "r²SCAN single point in VASP, and its Bader charges in critic2 (216 atoms): 141 s on 16 vCPUs (AMD EPYC).", "r²SCAN single points without a core hole and with each, in VASP, from a semilocal warm-up, 4 runs (216 to 217 atoms): 153 to 397 s each on 16 vCPUs (AMD EPYC, Intel Xeon).", "HSE06 single point without a core hole, in VASP, from a semilocal warm-up, 4 runs (216 to 217 atoms): 314 to 429 s each on 16 vCPUs (AMD EPYC).", "HSE06 single point with a core hole, in VASP, from a semilocal warm-up, 6 runs (216 to 217 atoms): 298 to 521 s each on 16 vCPUs (AMD EPYC, Intel Xeon).", "PBEsol single points without a core hole and with each, in VASP, from a semilocal warm-up, 4 runs (216 to 217 atoms): 142 to 214 s each on 16 vCPUs (AMD EPYC, Intel Xeon).", "PBEsol single point without a core hole, in VASP, from a semilocal warm-up (216 atoms): 80 s on 16 vCPUs (AMD EPYC)."]}